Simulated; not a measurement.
{"series": "On the (111) face of a fluorite difluoride, a metal atom takes 1 HCOO in exchange for the surface's halide", "what_changes": "the compound", "about": "These values are gathered from the members' own records, and the series may have further members that aren't given here. A pair of members is compared in the methods that have both. The methods disagree on it if two put it in opposite orders, each by more than any stated margin, and it's otherwise too close to tell if one is within that margin. Signs are counted likewise. A percentage is null where the mean size is within the margin. Agreement between methods doesn't show that they're right.", "quantities": [{"quantity": "the energy to take up the last ligand from its acid, in eV", "methods_and_checks": ["A model of a step in thermal atomic layer etching. Materials and reagents are varied systematically, so this pair needn't be a known or workable etch. Each value is the energy of its equation's right side less the left, so a large positive one is a very unfavourable step. What isn't in square brackets is a gas. Each gas is the one written molecule, though some would condense or form dimers, as those of Al and Ga do strongly. Plane-wave PAW DFT, with no zero-point terms. Learned potentials proposed the structures, r²SCAN+rVV10 converged them, and any other method is a single point on those. RPBE has no dispersion term, so can put a state that dispersion binds, as it does a large adsorbed molecule, far too high. This sort missed our check against the temperatures at which chlorosilanes and TiCl₄ begin to etch fluoride powders, which tests only an order. Over 17 cases, the energy of an atom's whole removal from one flat face in r²SCAN+rVV10 put 28 of 38 like pairs (74%) in the measured order, where the mark was 75% and chance gives 50%. Those cases rest on seven slabs, and no other ligand or sort of surface was tested. With two or more ligands on the atom, one search alone can miss a far lower form. "], "members": [{"member": "BaF₂", "note": "[surface] + HCOOH → [Ba with 1 HCOO] + HF.", "r²SCAN+rVV10": 0.19, "HSE06-D3(BJ)": 0.17, "rev-vdW-DF2": 0.26, "RPBE": 0.51, "ωB97M-V": 0.17}, {"member": "CaF₂", "note": "[surface] + HCOOH → [Ca with 1 HCOO] + HF.", "r²SCAN+rVV10": 0.13, "HSE06-D3(BJ)": 0.06, "rev-vdW-DF2": 0.18, "RPBE": 0.43, "ωB97M-V": 0.13}, {"member": "CdF₂", "note": "[surface] + HCOOH → [Cd with 1 HCOO] + HF. By a learned potential, the surface with 1 HCOO on its Cd atom and 1 F fewer is metastable by about 1.2 eV.", "r²SCAN+rVV10": -0.27, "HSE06-D3(BJ)": -0.3, "rev-vdW-DF2": -0.19, "RPBE": 0.19, "ωB97M-V": -0.25}, {"member": "PbF₂", "note": "[surface] + HCOOH → [Pb with 1 HCOO] + HF. With 1 HCOO, 1 of the surface's own F has gone to a new site, and that state's energy includes this, on which the methods can differ much. With a first anionic ligand this site rebuilds locally, which in three cases gained only 0.1 to 0.2 eV in r²SCAN+rVV10. The other methods probably differ mostly over that, and not over the exchange. The vacancy rebuilds likewise. The whole face can rebuild to a lower form. Its own record lists a doubt.", "r²SCAN+rVV10": -0.08, "HSE06-D3(BJ)": 0.22, "rev-vdW-DF2": 0.5, "RPBE": 1.36, "ωB97M-V": -0.07}, {"member": "SrF₂", "note": "[surface] + HCOOH → [Sr with 1 HCOO] + HF.", "r²SCAN+rVV10": 0.18, "HSE06-D3(BJ)": 0.1, "rev-vdW-DF2": 0.22, "RPBE": 0.43, "ωB97M-V": 0.16}], "agreement": {"margin": 0.03, "all methods but RPBE": {"on_each_member's_sign": {"agree": 4, "disagree": 1}, "on_each_pair's_order": {"agree": 5, "disagree": 3, "too_close_to_tell": 2}}, "all methods": {"on_each_member's_sign": {"agree": 3, "disagree": 2}, "on_each_pair's_order": {"agree": 5, "disagree": 3, "too_close_to_tell": 2}}, "HSE06-D3(BJ) against r²SCAN+rVV10": {"on_each_member's_sign": {"agree": 4, "disagree": 1}, "on_each_pair's_order": {"agree": 6, "disagree": 3, "too_close_to_tell": 1}, "mean_difference": 0.02, "mean_absolute_difference_as_percent_of_the_mean_size": 58.8, "mean_absolute_difference_in_changes_between_members_as_percent_of_their_mean_size": 68.6}, "rev-vdW-DF2 against r²SCAN+rVV10": {"on_each_member's_sign": {"agree": 4, "disagree": 1}, "on_each_pair's_order": {"agree": 6, "disagree": 3, "too_close_to_tell": 1}, "mean_difference": 0.164, "mean_absolute_difference_as_percent_of_the_mean_size": 96.5, "mean_absolute_difference_in_changes_between_members_as_percent_of_their_mean_size": 94.1}, "ωB97M-V against r²SCAN+rVV10": {"on_each_member's_sign": {"agree": 5, "disagree": 0}, "on_each_pair's_order": {"agree": 8, "disagree": 0, "too_close_to_tell": 2}, "mean_difference": -0.002, "mean_absolute_difference_as_percent_of_the_mean_size": 8.2, "mean_absolute_difference_in_changes_between_members_as_percent_of_their_mean_size": 9.3}, "RPBE against r²SCAN+rVV10": {"on_each_member's_sign": {"agree": 3, "disagree": 2}, "on_each_pair's_order": {"agree": 5, "disagree": 3, "too_close_to_tell": 2}, "mean_difference": 0.554, "mean_absolute_difference_as_percent_of_the_mean_size": 325.9, "mean_absolute_difference_in_changes_between_members_as_percent_of_their_mean_size": 215.3}}}, {"quantity": "the energy for the atom to leave with its ligands, in eV", "methods_and_checks": ["A model of a step in thermal atomic layer etching. Materials and reagents are varied systematically, so this pair needn't be a known or workable etch. Each value is the energy of its equation's right side less the left, so a large positive one is a very unfavourable step. What isn't in square brackets is a gas. Each gas is the one written molecule, though some would condense or form dimers, as those of Al and Ga do strongly. Plane-wave PAW DFT, with no zero-point terms. Learned potentials proposed the structures, r²SCAN+rVV10 converged them, and any other method is a single point on those. RPBE has no dispersion term, so can put a state that dispersion binds, as it does a large adsorbed molecule, far too high. This sort missed our check against the temperatures at which chlorosilanes and TiCl₄ begin to etch fluoride powders, which tests only an order. Over 17 cases, the energy of an atom's whole removal from one flat face in r²SCAN+rVV10 put 28 of 38 like pairs (74%) in the measured order, where the mark was 75% and chance gives 50%. Those cases rest on seven slabs, and no other ligand or sort of surface was tested. With two or more ligands on the atom, one search alone can miss a far lower form. "], "members": [{"member": "BaF₂", "note": "[Ba with 1 HCOO] → [vacancy] + BaF(HCOO).", "r²SCAN+rVV10": 5.53, "HSE06-D3(BJ)": 5.42, "rev-vdW-DF2": 5.03, "RPBE": 3.65, "ωB97M-V": 5.71}, {"member": "CaF₂", "note": "[Ca with 1 HCOO] → [vacancy] + CaF(HCOO).", "r²SCAN+rVV10": 5.98, "HSE06-D3(BJ)": 5.93, "rev-vdW-DF2": 5.38, "RPBE": 4.02, "ωB97M-V": 6.07}, {"member": "CdF₂", "note": "[Cd with 1 HCOO] → [vacancy] + CdF(HCOO). By a learned potential, the surface with 1 HCOO on its Cd atom and 1 F fewer is metastable by about 1.2 eV.", "r²SCAN+rVV10": 4.69, "HSE06-D3(BJ)": 4.18, "rev-vdW-DF2": 3.69, "RPBE": 2.03, "ωB97M-V": 4.62}, {"member": "PbF₂", "note": "[Pb with 1 HCOO] → [vacancy] + PbF(HCOO). With 1 HCOO, 1 of the surface's own F has gone to a new site, and that state's energy includes this, on which the methods can differ much. With a first anionic ligand this site rebuilds locally, which in three cases gained only 0.1 to 0.2 eV in r²SCAN+rVV10. The other methods probably differ mostly over that, and not over the exchange. The vacancy rebuilds likewise. The whole face can rebuild to a lower form. Its own record lists a doubt.", "r²SCAN+rVV10": 2.63, "HSE06-D3(BJ)": 2.72, "rev-vdW-DF2": 2.59, "RPBE": 1.47, "ωB97M-V": 2.7}, {"member": "SrF₂", "note": "[Sr with 1 HCOO] → [vacancy] + SrF(HCOO).", "r²SCAN+rVV10": 6.19, "HSE06-D3(BJ)": 6.12, "rev-vdW-DF2": 5.65, "RPBE": 4.34, "ωB97M-V": 6.27}], "agreement": {"margin": 0.03, "all methods but RPBE": {"on_each_member's_sign": {"agree": 5, "disagree": 0}, "on_each_pair's_order": {"agree": 10, "disagree": 0}}, "all methods": {"on_each_member's_sign": {"agree": 5, "disagree": 0}, "on_each_pair's_order": {"agree": 10, "disagree": 0}}, "HSE06-D3(BJ) against r²SCAN+rVV10": {"on_each_member's_sign": {"agree": 5, "disagree": 0}, "on_each_pair's_order": {"agree": 10, "disagree": 0}, "mean_difference": -0.13, "mean_absolute_difference_as_percent_of_the_mean_size": 3.3, "mean_absolute_difference_in_changes_between_members_as_percent_of_their_mean_size": 15.0}, "rev-vdW-DF2 against r²SCAN+rVV10": {"on_each_member's_sign": {"agree": 5, "disagree": 0}, "on_each_pair's_order": {"agree": 10, "disagree": 0}, "mean_difference": -0.536, "mean_absolute_difference_as_percent_of_the_mean_size": 10.7, "mean_absolute_difference_in_changes_between_members_as_percent_of_their_mean_size": 24.0}, "ωB97M-V against r²SCAN+rVV10": {"on_each_member's_sign": {"agree": 5, "disagree": 0}, "on_each_pair's_order": {"agree": 10, "disagree": 0}, "mean_difference": 0.07, "mean_absolute_difference_as_percent_of_the_mean_size": 2.0, "mean_absolute_difference_in_changes_between_members_as_percent_of_their_mean_size": 6.2}, "RPBE against r²SCAN+rVV10": {"on_each_member's_sign": {"agree": 5, "disagree": 0}, "on_each_pair's_order": {"agree": 10, "disagree": 0}, "mean_difference": -1.9, "mean_absolute_difference_as_percent_of_the_mean_size": 38.0, "mean_absolute_difference_in_changes_between_members_as_percent_of_their_mean_size": 37.0}}}, {"quantity": "the energy of the whole removal from this site, in eV", "methods_and_checks": ["A model of a step in thermal atomic layer etching. Materials and reagents are varied systematically, so this pair needn't be a known or workable etch. Each value is the energy of its equation's right side less the left, so a large positive one is a very unfavourable step. What isn't in square brackets is a gas. Each gas is the one written molecule, though some would condense or form dimers, as those of Al and Ga do strongly. Plane-wave PAW DFT, with no zero-point terms. Learned potentials proposed the structures, r²SCAN+rVV10 converged them, and any other method is a single point on those. RPBE has no dispersion term, so can put a state that dispersion binds, as it does a large adsorbed molecule, far too high. This sort missed our check against the temperatures at which chlorosilanes and TiCl₄ begin to etch fluoride powders, which tests only an order. Over 17 cases, the energy of an atom's whole removal from one flat face in r²SCAN+rVV10 put 28 of 38 like pairs (74%) in the measured order, where the mark was 75% and chance gives 50%. Those cases rest on seven slabs, and no other ligand or sort of surface was tested. With two or more ligands on the atom, one search alone can miss a far lower form. "], "members": [{"member": "BaF₂", "note": "[surface] + HCOOH → [vacancy] + BaF(HCOO) + HF.", "r²SCAN+rVV10": 5.72, "HSE06-D3(BJ)": 5.59, "rev-vdW-DF2": 5.29, "RPBE": 4.17, "ωB97M-V": 5.89}, {"member": "CaF₂", "note": "[surface] + HCOOH → [vacancy] + CaF(HCOO) + HF.", "r²SCAN+rVV10": 6.12, "HSE06-D3(BJ)": 6.0, "rev-vdW-DF2": 5.56, "RPBE": 4.45, "ωB97M-V": 6.19}, {"member": "CdF₂", "note": "[surface] + HCOOH → [vacancy] + CdF(HCOO) + HF.", "r²SCAN+rVV10": 4.42, "HSE06-D3(BJ)": 3.88, "rev-vdW-DF2": 3.5, "RPBE": 2.22, "ωB97M-V": 4.37}, {"member": "PbF₂", "note": "[surface] + HCOOH → [vacancy] + PbF(HCOO) + HF. With a first anionic ligand this site rebuilds locally, which in three cases gained only 0.1 to 0.2 eV in r²SCAN+rVV10. The other methods probably differ mostly over that, and not over the exchange. The vacancy rebuilds likewise. The whole face can rebuild to a lower form. Its own record lists a doubt.", "r²SCAN+rVV10": 2.55, "HSE06-D3(BJ)": 2.94, "rev-vdW-DF2": 3.08, "RPBE": 2.83, "ωB97M-V": 2.63}, {"member": "SrF₂", "note": "[surface] + HCOOH → [vacancy] + SrF(HCOO) + HF.", "r²SCAN+rVV10": 6.38, "HSE06-D3(BJ)": 6.22, "rev-vdW-DF2": 5.87, "RPBE": 4.77, "ωB97M-V": 6.43}], "agreement": {"margin": 0.03, "all methods but RPBE": {"on_each_member's_sign": {"agree": 5, "disagree": 0}, "on_each_pair's_order": {"agree": 10, "disagree": 0}}, "all methods": {"on_each_member's_sign": {"agree": 5, "disagree": 0}, "on_each_pair's_order": {"agree": 9, "disagree": 1}}, "HSE06-D3(BJ) against r²SCAN+rVV10": {"on_each_member's_sign": {"agree": 5, "disagree": 0}, "on_each_pair's_order": {"agree": 10, "disagree": 0}, "mean_difference": -0.112, "mean_absolute_difference_as_percent_of_the_mean_size": 5.3, "mean_absolute_difference_in_changes_between_members_as_percent_of_their_mean_size": 20.3}, "rev-vdW-DF2 against r²SCAN+rVV10": {"on_each_member's_sign": {"agree": 5, "disagree": 0}, "on_each_pair's_order": {"agree": 10, "disagree": 0}, "mean_difference": -0.378, "mean_absolute_difference_as_percent_of_the_mean_size": 11.7, "mean_absolute_difference_in_changes_between_members_as_percent_of_their_mean_size": 32.4}, "ωB97M-V against r²SCAN+rVV10": {"on_each_member's_sign": {"agree": 5, "disagree": 0}, "on_each_pair's_order": {"agree": 10, "disagree": 0}, "mean_difference": 0.064, "mean_absolute_difference_as_percent_of_the_mean_size": 1.7, "mean_absolute_difference_in_changes_between_members_as_percent_of_their_mean_size": 5.0}, "RPBE against r²SCAN+rVV10": {"on_each_member's_sign": {"agree": 5, "disagree": 0}, "on_each_pair's_order": {"agree": 9, "disagree": 1}, "mean_difference": -1.35, "mean_absolute_difference_as_percent_of_the_mean_size": 29.0, "mean_absolute_difference_in_changes_between_members_as_percent_of_their_mean_size": 54.3}}}, {"quantity": "the energy of the whole removal from the bulk crystal, in eV", "methods_and_checks": ["A model of a step in thermal atomic layer etching. Materials and reagents are varied systematically, so this pair needn't be a known or workable etch. Each value is the energy of its equation's right side less the left, so a large positive one is a very unfavourable step. What isn't in square brackets is a gas. Each gas is the one written molecule, though some would condense or form dimers, as those of Al and Ga do strongly. Plane-wave PAW DFT, with no zero-point terms. Learned potentials proposed the structures, r²SCAN+rVV10 converged them, and any other method is a single point on those. RPBE has no dispersion term, so can put a state that dispersion binds, as it does a large adsorbed molecule, far too high. This sort missed our check against the temperatures at which chlorosilanes and TiCl₄ begin to etch fluoride powders, which tests only an order. Over 17 cases, the energy of an atom's whole removal from one flat face in r²SCAN+rVV10 put 28 of 38 like pairs (74%) in the measured order, where the mark was 75% and chance gives 50%. Those cases rest on seven slabs, and no other ligand or sort of surface was tested. With two or more ligands on the atom, one search alone can miss a far lower form. "], "members": [{"member": "BaF₂", "note": "[Ba's share of the crystal] + HCOOH → BaF(HCOO) + HF.", "r²SCAN+rVV10": 3.78, "HSE06-D3(BJ)": 3.74, "rev-vdW-DF2": 3.48, "RPBE": 2.65, "ωB97M-V": 3.84}, {"member": "CaF₂", "note": "[Ca's share of the crystal] + HCOOH → CaF(HCOO) + HF.", "r²SCAN+rVV10": 4.18, "HSE06-D3(BJ)": 4.11, "rev-vdW-DF2": 3.77, "RPBE": 2.9, "ωB97M-V": 4.13}, {"member": "CdF₂", "note": "[Cd's share of the crystal] + HCOOH → CdF(HCOO) + HF.", "r²SCAN+rVV10": 2.95, "HSE06-D3(BJ)": 2.61, "rev-vdW-DF2": 2.25, "RPBE": 1.31, "ωB97M-V": 2.85}, {"member": "PbF₂", "note": "[Pb's share of the crystal] + HCOOH → PbF(HCOO) + HF. Its own record lists a doubt.", "r²SCAN+rVV10": 2.28, "HSE06-D3(BJ)": 2.2, "rev-vdW-DF2": 2.06, "RPBE": 1.29, "ωB97M-V": 2.26}, {"member": "SrF₂", "note": "[Sr's share of the crystal] + HCOOH → SrF(HCOO) + HF.", "r²SCAN+rVV10": 4.22, "HSE06-D3(BJ)": 4.15, "rev-vdW-DF2": 3.85, "RPBE": 3.01, "ωB97M-V": 4.19}], "agreement": {"margin": 0.03, "all methods but RPBE": {"on_each_member's_sign": {"agree": 5, "disagree": 0}, "on_each_pair's_order": {"agree": 10, "disagree": 0}}, "all methods": {"on_each_member's_sign": {"agree": 5, "disagree": 0}, "on_each_pair's_order": {"agree": 9, "disagree": 0, "too_close_to_tell": 1}}, "HSE06-D3(BJ) against r²SCAN+rVV10": {"on_each_member's_sign": {"agree": 5, "disagree": 0}, "on_each_pair's_order": {"agree": 10, "disagree": 0}, "mean_difference": -0.12, "mean_absolute_difference_as_percent_of_the_mean_size": 3.4, "mean_absolute_difference_in_changes_between_members_as_percent_of_their_mean_size": 11.9}, "rev-vdW-DF2 against r²SCAN+rVV10": {"on_each_member's_sign": {"agree": 5, "disagree": 0}, "on_each_pair's_order": {"agree": 10, "disagree": 0}, "mean_difference": -0.4, "mean_absolute_difference_as_percent_of_the_mean_size": 11.5, "mean_absolute_difference_in_changes_between_members_as_percent_of_their_mean_size": 20.9}, "ωB97M-V against r²SCAN+rVV10": {"on_each_member's_sign": {"agree": 5, "disagree": 0}, "on_each_pair's_order": {"agree": 10, "disagree": 0}, "mean_difference": -0.028, "mean_absolute_difference_as_percent_of_the_mean_size": 1.5, "mean_absolute_difference_in_changes_between_members_as_percent_of_their_mean_size": 6.8}, "RPBE against r²SCAN+rVV10": {"on_each_member's_sign": {"agree": 5, "disagree": 0}, "on_each_pair's_order": {"agree": 9, "disagree": 0, "too_close_to_tell": 1}, "mean_difference": -1.25, "mean_absolute_difference_as_percent_of_the_mean_size": 35.9, "mean_absolute_difference_in_changes_between_members_as_percent_of_their_mean_size": 28.4}}}]}